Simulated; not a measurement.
{"formula": "RaNi2S4", "space_group": "P2_1/m", "property": "relaxed structure and formation energy", "method": {"name": "r²SCAN", "program": "dft", "known_error": "On compounds other than oxides and halides in our tests, it missed measured formation enthalpies by 0.06 eV per atom and volumes by 1.6% on average."}, "notes": ["DFT took every step of the relaxation. No distortion of lower symmetry was looked for, except any that an order of spins or orbitals brings, so the crystal may be unstable against one.", "The values with spin–orbit coupling rest on a further run, with no atom moved. All the others leave it out.", "The hull is built from a list of measured and predicted phases of these elements, in the same method. Most of those were relaxed by a learned potential and then loosely by DFT, which in a few left the potential's cell as it was.", "In our tests the cohesive energies of 22 transition metals missed by 0.4 eV per atom on average, and a compound carries its elements' errors in proportion.", "A label such as Ni1 counts that element's sites, in the structure's order.", "The formation energy is relative to bcc Ra, ferromagnetic fcc Ni and orthorhombic S₈.", "Our list of phases has no other structure of this formula, so none was compared.", "Nearly all the compounds of Ra from which the hull is built are copies of like elements' compounds, so a missing competing phase is likelier than usual.", "Radium has no stable isotope, so this crystal is radioactive."], "structure": {"cell": {"a": 6.602, "b": 6.58, "c": 7.232, "beta": 109.94}, "sites": [["Ra", "2e", 0.2759, 0.25, 0.4893], ["Ni", "2a", 0, 0, 0], ["Ni", "2e", 0.5108, 0.25, 0.008], ["S", "2e", 0.0192, 0.25, 0.8028], ["S", "2e", 0.7861, 0.25, 0.518], ["S", "4f", 0.3568, 0.0024, 0.1152]], "relaxed_in": "r²SCAN", "before_relaxation": {"source": "a guess, made by putting other elements into another crystal's structure, with its cell estimated from like compounds, by learned potentials and a fit to DFT's volumes", "space_group": "P2_1/m", "cell": {"a": 6.615, "b": 6.58, "c": 7.293, "beta": 110.61}, "sites": [["Ra", "2e", 0.2783, 0.25, 0.4876], ["Ni", "2a", 0, 0, 0], ["Ni", "2e", 0.5106, 0.25, 0.0045], ["S", "2e", 0.0273, 0.25, 0.8007], ["S", "2e", 0.7932, 0.25, 0.5145], ["S", "4f", 0.3635, 0.004, 0.1276]]}}, "values": {"formation_energy_eV_per_atom": -0.958, "energy_above_hull_meV_per_atom": 24, "cohesive_energy_eV_per_atom": 4.18, "band_gap_eV": 0.81, "gap_is_direct": false, "least_direct_gap_eV": 0.89, "density_g_per_cm3": 5.3, "volume_Å3_per_atom": 21.1, "magnetic_order": "none", "formation_energy_with_spin_orbit_eV_per_atom": -0.958, "band_gap_with_spin_orbit_eV": 0.8, "least_direct_gap_with_spin_orbit_eV": 0.88, "dimensions_of_bonding": 3, "is_polar": false, "nearest_neighbours_Å": {"S–S": 2.11, "Ni–S": 2.2, "Ra–S": 3.26}, "neighbours": {"Ra": "9 S at 3.26 to 3.48 Å [2 more S at 4.03 Å]", "Ni1": "4 S at 2.21 Å [NiS₄ square]", "Ni2": "5 S (4 at 2.20 and 1 at 3.07 Å) [NiS₄ square, angles 83 to 98°; 1 more S at 3.51 Å]", "S1": "1 S at 2.11 Å, 3 Ni (2 at 2.21 and 1 at 3.07 Å) and 1 Ra at 3.26 Å", "S2": "1 S at 2.11 Å and 4 Ra (1 at 3.30 and 3 at 3.31 Å)", "S3": "3 Ni (2 at 2.20 and 1 at 2.21 Å) and 2 Ra at 3.35 and 3.48 Å"}, "shortest_distances_of_other_pairs_Å": {"Ni–Ni": 3.29, "Ra–Ni": 3.54}, "lowest_mixture_of_other_formulas": [{"formula": "Ni3S4", "space_group": "Fd-3m", "share_of_atoms": 0.5, "formation_energy_eV_per_atom": -0.484, "structure_is_from": "the Materials Project"}, {"formula": "RaS", "space_group": "Fm-3m", "share_of_atoms": 0.286, "formation_energy_eV_per_atom": -2.269, "structure_is_by_analogy": true}, {"formula": "NiS2", "space_group": "Pa-3", "share_of_atoms": 0.214, "formation_energy_eV_per_atom": -0.429, "structure_is_from": "the Materials Project"}], "energy_above_that_mixture_meV_per_atom": 24}, "notes_on_the_results": {"notes": ["Through its 9 S, Ra shares faces with 2 Ra and 1 Ni, edges with 2 Ra and 1 Ni, and corners with 4 Ra and 10 Ni. Through its 4 S, Ni1 shares edges with 2 Ni, and corners with 6 Ra and 4 Ni (Ni–S–Ni 96 to 111°). Through its 5 S, Ni2 shares a face with 1 Ra, edges with 1 Ra and 4 Ni, and corners with 4 Ra and 2 Ni (Ni–S–Ni 111°).", "The relaxed crystal is itself among the listed phases, one built by analogy with a form of BaPd₂S₄.", "No lower state came from starting with parallel spins.", "The band gap is indirect, from a point near k = (0.42, 0, 0.01) to a point near k = (0.49, 0.38, −0.48). The least direct gap lies at a point near k = (0.39, 0, −0.27). Here k is in the reciprocal axes of the conventional cell.", "At its size, the gap in r²SCAN is typically 20 to 40% too narrow, by our tests, and can be under half the real one."]}, "run_times": {"relaxation_and_ground_state": ["r²SCAN single point, 4 runs (14 atoms): from 17 s (40 k-points, light settings) to 97 s (36 k-points, spin-polarised) on 4 vCPUs (Intel Xeon), summing to 3.6 min.", "r²SCAN single point, 2 runs (14 atoms): 17 s (150 k-points) and 27 s (192 k-points) on 16 vCPUs (Intel Xeon).", "r²SCAN relaxation (14 atoms, 72 k-points, 7 steps): 71 s on 16 vCPUs (Intel Xeon).", "r²SCAN single point with band energies, 3 runs (14 atoms, 72 k-points): from 16 s (bands at 37 k-points) to 31 s (bands at 139 k-points) on 16 vCPUs (Intel Xeon), summing to 64 s.", "r²SCAN+SOC single point with band energies (14 atoms, 40 k-points, bands at 17 k-points): 1.8 min on 16 vCPUs (Intel Xeon).", "Together these used 90 vCPU-minutes."]}}